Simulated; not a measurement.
{"formula": "ZrFe6Ga6", "space_group": "Immm", "property": "orbital make-up of the electronic states", "method": {"name": "r²SCAN, with Löwdin's projections of the states", "program": "our DFT code", "known_error": "In our tests on 61 crystals, our DFT code and VASP agreed within 0.05 eV on a centre and 1 point on a share nine times in ten, but another choice of orbitals often changes a share by 10 to 60% of itself, and typically moves a centre by 0.1 eV, or by 0.3 for an early metal's d and 0.7 for a metal's p."}, "notes": ["Our DFT code projects the states on free atoms' orbitals, made orthogonal by Löwdin's method, and our own script averages over energy, so counts and shares are approximate.", "A shell's centre is the mean energy of the middle 80% of its filled states, over all its element's atoms, and its marks are the means around their 10% and 90% points. Its count includes its share of the bonds, so a formally empty shell has one too.", "Energies are from the Fermi level, and states are counted down to −12 eV, or −17 for Zr 4d, Ga 4s and Ga 4p. A shell may have gaps between its marks, so its centre is a mean and needn't be a level. Weight in a distant band can pull a mark far out, and the centre too.", "Densities of states are of both spins, and are converged to about 5%, except beside narrow peaks and in dips. Those at the Fermi level are averaged over about 0.1 eV, so beside a steep edge they take in its tail.", "The rest of the states lies in shells that aren't named, such as most elements' outer s, or in no orbital, as between the atoms. Most metals' empty p shells aren't projected on, so their neighbours' counts and shares take in part of that weight.", "The remaining notes are on the crystal's structure and ground state.", "r²SCAN can give a metal moments that are too large, or that the real one lacks, and can choose the wrong order."], "structure": {"cell": {"a": 4.984, "b": 8.472, "c": 8.575}, "sites": [["Zr", "2a", 0, 0, 0], ["Fe", "4h", 0, 0.258, 0.5], ["Fe", "8k", 0.25, 0.25, 0.25], ["Ga", "4g", 0, 0.3308, 0], ["Ga", "4i", 0, 0, 0.3426], ["Ga", "4j", 0.5, 0, 0.1803]], "relaxed_in": "r²SCAN", "starting_structure": "a calculated one from the Materials Project"}, "values": {"filled_shells": {"Zr 4d": {"electrons_per_atom": 3.2, "centre_eV": -2.39, "lower_mark_eV": -6.3, "upper_mark_eV": -0.5}, "Fe 3d": {"electrons_per_atom": 6.7, "centre_eV": -2.58, "lower_mark_eV": -4.5, "upper_mark_eV": -0.8}, "Ga 4s": {"electrons_per_atom": 1.2, "centre_eV": -6.77, "lower_mark_eV": -9.9, "upper_mark_eV": -2.5}, "Ga 4p": {"electrons_per_atom": 2.4, "centre_eV": -3.6, "lower_mark_eV": -8.1, "upper_mark_eV": -0.9}}, "states_at_the_fermi_level_per_eV_per_atom": 0.37, "mean_states_per_eV_per_atom_in_ranges_from_the_fermi_level": {"−1.5 to 0 eV": 0.73, "−0.3 to 0 eV": 0.48, "0 to 0.3 eV": 0.39, "0 to 1.5 eV": 0.52}, "shares_at_the_fermi_level_percent": {"Fe 3d": 54, "Ga 4p": 25, "Zr 4d": 13, "Ga 4s": 4, "the rest": 4}, "states_at_the_fermi_level_per_eV_per_atom_of_its_element": {"Zr 4d": 0.61, "Fe 3d": 0.43, "Ga 4s": 0.03, "Ga 4p": 0.2}}, "ground_state": {"method": "r²SCAN", "program": "our DFT code", "energy_above_hull_meV_per_atom": 0, "magnetic_order": "ferromagnetic"}, "notes_on_the_results": {"notes": ["Within 1.5 eV of the Fermi level the density of states, per eV and atom and averaged over about 0.1 eV, is highest (1.03) at −1.30 eV. Within 1.5 eV of the Fermi level it is lowest (0.35) at +0.05 eV."]}, "run_times": {"this_property": ["Our DFT code, r²SCAN single point with density of states (13 atoms, 8×8×8 k-mesh, 15×15×15 k-mesh for the density of states, spin-polarised): 2.2 min on 16 vCPUs (Intel Xeon)."]}}